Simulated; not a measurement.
{"formula": "BiPtAlO6", "space_group": "P-31c", "property": "optical response and colour of a metal", "method": {"name": "r²SCAN", "program": "dft", "known_error": "In our tests on 21 metals, its reflectance near 633 nm missed the measured one by 4 percentage points in the median, but by 19 to 28 in copper, TiN and AuAl₂, and in an earlier test by 38 in VN."}, "notes": ["The spectrum is that of independent particles, without local fields or spin–orbit coupling. The free electrons' damping isn't calculated, but taken as 0.1 eV. The transitions between bands are smeared by 0.1 eV, and their lifetimes, which would smooth peaks and dips, are left out.", "A reflectance is a flat surface's at normal incidence, and the colour is that of its mirror reflection in daylight. They and ε are means over polarisations. The film is free-standing and has that mean ε, and the sunlight is AM1.5G. The sphere is far smaller than the wavelength, and a value for a range is a mean over photon energy. The dip is the lowest clear local minimum from 390 to 750 nm, and its place is only rough."], "caution": "Some of these results are doubtful; see the notes after them.", "values": {"unscreened_plasma_energy_of_free_electrons_eV": null, "polarisation_of_plasmon_and_onset": "none, as they are those of the mean ε", "lowest_plasmon_eV": null, "interband_onset_eV": 0.54, "reflectance_percent": {"450 nm": 17, "550 nm": 17, "633 nm": 18, "650 nm": 19}, "permittivity_at_633_nm": {"ε1": 3.1, "ε2": 3.5}, "dip_in_reflectance": {"wavelength_nm": 490, "reflectance_percent": 16}, "interband_ε2": {"0.5 eV": 0.51, "0.75 eV": 4.8, "1 eV": 8.1, "1.25 eV": 9.8, "1.5 eV": 11, "2 eV": 3.4, "3 eV": 1.9, "5 eV": 5.8}, "colour_CIELAB": {"L*": 48, "a*": 2, "b*": 0, "C*": 2}, "sunlight_absorbed_by_an_opaque_piece_percent": 73, "daylight_through_a_10_nm_film_percent": 72, "width_of_hyperbolic_range_eV": 0.0, "absorption_of_a_small_sphere_in_water_um2_per_um3": {"400 to 700 nm": 10, "700 to 1350 nm": 8.3}, "mean_interband_ε2_from_800_to_2500_nm": 7.4}, "structure": {"cell": {"a": 5.035, "c": 9.086}, "sites": [["Bi", "2b", 0, 0, 0], ["Pt", "2c", "1/3", "2/3", 0.25], ["Al", "2d", "2/3", "1/3", 0.25], ["O", "12i", 0.0142, 0.3627, 0.6337]], "relaxed_in": "r²SCAN", "starting_structure": "a calculated one from the Alexandria database"}, "ground_state": {"method": "r²SCAN", "program": "dft", "energy_above_hull_meV_per_atom": 75, "magnetic_order": "none"}, "notes_on_the_results": {"notes": ["In this method it is a semimetal, whose few free carriers depend on how the Fermi level is smeared. Their plasma energy comes out about 0.8 eV, which is too rough to count as a value, and the plasmon gets none either.", "Up to 8 eV, the mean ε₂ of the transitions between bands has local peaks of 12 at 1.4 eV, 6.8 at 5.5 eV and 4.9 at 7.0 eV. It first reaches 1 at 0.54 eV.", "At 633 nm, depending on the polarisation, it reflects 16% across c and 21% along c, a contrast of 5 points.", "Between 0.5 and 5 eV, a small sphere of it in water absorbs with its most prominent peak at 1.72 eV, where its cross-section for each volume is 20 μm² per μm³ and ε is −0.15 + 5.4i for the polarisation that absorbs most. By 5 eV that cross-section has risen further, to 34. The sphere's plasmon needs ε₁ near −3.5 and a small ε₂.", "From 1.57 eV to 1.73 eV, ε₁ is negative for one polarisation and positive for another. But to count as hyperbolic it has to be larger in size than ε₂ in both, and no such range is 0.05 eV wide. Within that stretch it comes nearest at 1.64 eV, where ε is −0.79 + 8.0i across c and 4.9 + 6.7i along c.", "The remaining notes are on the crystal's structure and ground state.", "The ground state's bands, in r²SCAN, touch or overlap only slightly, and that functional can close a real gap.", "Spin–orbit coupling takes the ground state's density of states at the Fermi level from 0.06 to 0.04 per eV per atom."]}, "run_times": {"this_property": ["r²SCAN single point with independent-particle optics (18 atoms, 405 k-points, 149 bands, k·p interpolation between the k-points): 42 s on 16 vCPUs (AMD EPYC)."]}}